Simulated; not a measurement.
{"formula": "FeSi4P4", "space_group": "P1", "property": "Pockels effect", "method": {"name": "r²SCAN perturbation theory for χ⁽²⁾, the Raman tensors, the Born charges and the vibrations at Γ, in a clamped cell at 0 K and at low optical frequency", "program": "The DFT code, with our own scripts for combining those by Veithen, Gonze and Ghosez's formula", "known_error": "In our tests on three crystals whose gaps in r²SCAN are under 1.5 eV, CdSe's r was 0.9 times the measured one, GaAs's 1.4 times, and CuCl's had the wrong sign."}, "notes": ["r is in Voigt's notation, with x along a and y in the plane of a and b. Symmetry gives the entries that aren't listed, and all change sign in the inverted crystal.", "Each largest value is over all polarisations of the light and directions of the field. The field's sense, which isn't given, is the one that makes r positive, and its parts' signs follow that.", "A field E changes the refractive index n by −n³rE/2.", "The electrons' and the ions' parts are given for the six largest entries only.", "The remaining notes are on the crystal's structure and ground state.", "The gap in r²SCAN is typically 20 to 30% too narrow, by our tests."], "values": {"largest_r_pm_per_V": 1.14, "largest_n3r_pm_per_V": 61.5, "largest_n3r_over_the_permittivity_along_the_field_pm_per_V": 3.68, "of_the_largest_r": {"light_polarised": "at θ = 61° from z and φ = 42° from x", "field": "at θ = 69° from z and φ = 48° from x", "electrons_part_pm_per_V": 0.93, "ions_part_pm_per_V": 0.21, "clamped_permittivity_along_the_field": 16.7, "vibrations_that_give_most": [{"frequency_cm-1": 312, "part_pm_per_V": 0.2, "kinetic_energy": "57% on Fe, 27% on P and 16% on Si"}, {"frequency_cm-1": 321, "part_pm_per_V": 0.15, "kinetic_energy": "61% on Fe, 21% on P and 17% on Si"}, {"frequency_cm-1": 524, "part_pm_per_V": -0.15, "kinetic_energy": "52% on Si and 48% on P"}]}, "r_pm_per_V": {"r22": 0.87, "r11": 0.67, "r12": 0.54, "r32": 0.49, "r33": 0.41, "r23": 0.28, "r61": 0.23, "r31": 0.22, "r13": 0.16, "r51": 0.15, "r42": 0.14, "r41": 0.14, "r63": 0.14, "r52": 0.12, "r21": 0.11, "r43": 0.1, "r62": -0.02, "r53": -0.01}, "electrons_parts_pm_per_V": {"r22": 0.64, "r11": 0.49, "r12": 0.22, "r32": 0.14, "r33": 0.29, "r23": 0.21}, "ions_parts_pm_per_V": {"r22": 0.23, "r11": 0.18, "r12": 0.32, "r32": 0.35, "r33": 0.12, "r23": 0.07}, "refractive_indices_for_light_polarised": {"at θ = 44° from z and φ = −12° from x": 3.749, "at θ = 89° from z and φ = −102° from x": 3.799, "at θ = 46° from z and φ = 167° from x": 3.933}}, "structure": {"cell": {"a": 4.873, "b": 5.545, "c": 6.06, "alpha": 85.34, "beta": 68.37, "gamma": 70.39}, "sites": [["Fe", "1a", 0, 0, 0], ["Si", "1a", 0.2385, 0.3382, 0.431], ["Si", "1a", 0.3458, 0.5999, 0.8853], ["Si", "1a", 0.681, 0.7771, 0.2165], ["Si", "1a", 0.8473, 0.9715, 0.6973], ["P", "1a", 0.1568, 0.0112, 0.3092], ["P", "1a", 0.3296, 0.2194, 0.7686], ["P", "1a", 0.6341, 0.3998, 0.1177], ["P", "1a", 0.7637, 0.6423, 0.5646]], "relaxed_in": "r²SCAN", "starting_structure": "a calculated one from the Materials Project"}, "ground_state": {"method": "r²SCAN", "program": "dft", "energy_above_hull_meV_per_atom": 0, "magnetic_order": "none"}, "notes_on_the_results": {"notes": ["The electrons' response keeps r²SCAN's own gap, which is about 1.3 eV on its k-mesh, though a mesh can miss the band edges. The cell is clamped, as above its acoustic resonances, so the part that a piezoelectric strain adds is left out.", "The product n³r is largest for about the same light and field as r.", "The ratio of n³r to the clamped permittivity along the field is largest for about the same light and field as r."]}, "run_times": {"this_property": ["r²SCAN DFPT Raman tensors and χ⁽²⁾ with their ground state (9 atoms, 80 k-points, 336-point k-mesh for the density and further k-points of its own for the field's response): 3.9 min on 16 vCPUs (AMD EPYC).", "r²SCAN DFPT Γ-point phonons, permittivity and Born charges with their ground state (9 atoms, 120 k-points, further k-points of its own for the field's response): 60 s on 16 vCPUs (AMD EPYC).", "Together these used 78 vCPU-minutes."]}}